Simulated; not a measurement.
{"formula": "Y3Mg2TiS8", "space_group": "R-3m", "property": "refractive index and optical absorption", "method": {"name": "r²SCAN by independent particles, moved to HSE06's gap, without excitons, local fields, phonons or spin–orbit coupling", "program": "dft", "known_error": "We have no test on magnets, and in our tests on 54 other crystals with direct gaps over 1.2 eV, it missed the refractive index measured below the gap by 3% on average."}, "notes": ["HSE06 can hold up moments and open a false gap in a compound that is really a metal, as many with one d electron or a mixed valence are.", "The onsets share the error of HSE06's gap. In our tests on 44 magnetic insulators of 3d metals, HSE06 missed the measured gap, mostly an edge of absorption, by 0.7 eV on average, and was usually too wide.", "Coordinates of k are in the reciprocal axes of the conventional cell.", "The remaining notes are on the crystal's structure and ground state.", "r²SCAN can choose the wrong magnetic order, or give one to a crystal that really has none."], "caution": "Some of these results are doubtful; see the notes after them.", "values": {"refractive_index_at_long_wavelengths": 2.23, "electronic_permittivity": 4.97, "refractive_index_at_589_nm": 2.41, "refractive_index_at_589_nm_by_polarisation": {"across c": 2.35, "along c": 2.51}, "birefringence_at_long_wavelengths": 0.059, "birefringence_at_589_nm": 0.159, "abbe_number": null, "onset_of_direct_absorption_at_1_per_μm_eV": 2.36, "onset_above_band_gap_eV": 0.33, "onset_of_direct_absorption_at_10_per_μm_eV": 2.36, "direct_absorption_at_589_nm_per_μm": 0, "efficiency_of_an_ideal_solar_cell_0.5_μm_thick_by_direct_absorption_percent": 6.4}, "structure": {"cell": {"a": 7.798, "c": 18.72}, "sites": [["Y", "9d", 0.5, 0, 0.5], ["Mg", "6c", 0, 0, 0.3752], ["Ti", "3a", 0, 0, 0], ["S", "6c", 0, 0, 0.2456], ["S", "18h", 0.1555, 0.8445, 0.0785]], "relaxed_in": "r²SCAN", "starting_structure": "a calculated one from the Materials Project"}, "ground_state": {"method": "r²SCAN", "program": "dft", "energy_above_hull_meV_per_atom": 47, "magnetic_order": "ferromagnetic", "kind_of_order_is_decided_in_this_method": false}, "notes_on_the_results": {"notes": ["Every transition is moved up by 1.59 eV, which makes the least direct gap 2.36 eV, as in HSE06. The band gap in HSE06 is 2.03 eV, and without phonons nothing is absorbed between the two.", "The transition across r²SCAN's least direct gap, at a point near k = (0, 0.24, 0.19), is weak: its Kane energy 2|p|²/m is 0.05 eV, as a mean over polarisations (0.00 across c and 0.15 along c). The first transition at that point whose mean Kane energy is 1 eV or more lies 2.51 eV higher. But absorption is strong just above that gap, so the transition across the least direct gap doesn't describe the edge.", "Up to 9 eV, the mean ε₂, smoothed, has peaks of 5.6 at 5.6 eV and 7.7 at 8.6 eV.", "The mean index doesn't rise from 656 nm to 486, where it is 2.34 and 2.03, so it has no Abbe number.", "Sunlight (AM1.5G) offers 14.0 mA/cm² above the band gap of 2.03 eV, of which a film 500 nm thick on a mirror, with no reflection at its front, absorbs 4.1 by direct transitions. With only the radiative loss of a perfect absorber with that gap, a film's efficiency would be 6.4%. With so indirect a gap a real film also absorbs with a phonon's help, as silicon does, and could be far more efficient. That is as uncertain as the absorption near the edge.", "The shift exceeds the gap that it corrects, so the strength of the absorption near the edge is uncertain. Where that absorption is strong, the index is uncertain too, even at long wavelengths. In a magnet one shift for all transitions is crude, and those within an ion's own shell, which colour many such crystals, are missing.", "The remaining notes are on the crystal's structure and ground state.", "The magnetic order is undecided, since the lowest states are too close to rank with confidence.", "The gap depends on the order: in r²SCAN and on the same k-points, another state, with opposed spins and no net moment, has a gap that is 0.11 eV wider.", "Without a U, the gap in r²SCAN of a compound with moments on an open d shell can be several times too narrow."]}, "run_times": {"this_property": ["HSE06 single point with band energies (14 atoms, 3×3×3 k-mesh, bands at 5 k-points, spin-polarised): 40 s on 16 vCPUs (AMD EPYC).", "r²SCAN single point with independent-particle optics (14 atoms, 128 k-points, 81 empty bands, spin-polarised): 35 min on 4 vCPUs (AMD EPYC).", "r²SCAN single point with independent-particle optics (14 atoms, 128 k-points, 1 k-point for the optics, 41 empty bands, spin-polarised): 22 s on 16 vCPUs (AMD EPYC).", "Together these used 2.6 vCPU-hours."]}}